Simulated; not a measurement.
{"material": "amorphous Al₉₄Zr₆ oxynitride with 12% N", "nominal_atomic_percent": {"Al": 38.47, "N": 7.09, "O": 51.98, "Zr": 2.46}, "how_its_cells_were_made": "The learned potential PET-MAD-S 1.6 cooled 6 melts of about 99 atoms (starting temperature 2900 to 3500 K) at 64 to 78 K/ps, with its pressure corrected to DFT's, to 45% of their starting temperature, and then to 300 K in a few ps. VASP, in r²SCAN+rVV10 without spin, then relaxed each glass's atoms and volume at 0 K. Springs kept the hot anions from pairing. So fast a quench leaves more disorder than a real glass has, and the composition may really crystallise or unmix.", "cell": "Number 5 of 6. One cell's values scatter about the glass's.", "atoms_in_the_cell": {"Al": 39, "N": 7, "O": 52, "Zr": 2}, "structure": {"method": "A learned potential's quench, last relaxed in r²SCAN+rVV10 by our DFT code.", "cubic_cell_side_angstrom": 10.323, "positions_angstrom": {"Al": [[8.57, 8.44, 7.61], [1.88, 5.11, 5.44], [6.37, 6.1, 7.81], [4.18, 9.78, 8.42], [7.45, 6.16, 0.3], [9.85, 2.01, 9.63], [1.1, 3.61, 2.76], [2.91, 0.47, 3.25], [4.11, 3.7, 3.8], [6.86, 4.15, 2.93], [6.09, 8.94, 6.55], [0.6, 0.0, 7.64], [7.31, 0.76, 5.15], [2.16, 2.49, 5.61], [5.58, 1.56, 1.54], [0.42, 7.19, 6.82], [0.95, 9.05, 2.73], [0.19, 6.7, 1.69], [10.19, 5.83, 9.34], [4.56, 6.87, 9.79], [5.03, 1.76, 6.27], [9.58, 5.58, 4.08], [6.47, 5.91, 4.86], [7.51, 3.74, 5.78], [2.97, 7.69, 3.8], [6.72, 9.22, 9.91], [8.62, 2.07, 1.55], [10.25, 1.22, 3.96], [5.72, 9.34, 2.58], [4.03, 4.31, 7.86], [9.9, 2.35, 6.59], [9.79, 9.47, 0.03], [5.45, 6.48, 2.32], [4.39, 2.01, 9.03], [2.07, 0.39, 0.1], [1.72, 3.56, 9.88], [3.49, 7.11, 6.94], [3.77, 4.17, 0.89], [1.87, 7.86, 9.32]], "N": [[1.06, 9.58, 9.33], [5.32, 5.08, 3.69], [7.97, 4.77, 4.31], [3.47, 3.62, 9.47], [1.9, 7.0, 7.73], [5.42, 3.02, 7.68], [4.58, 6.06, 8.11]], "O": [[0.29, 4.13, 9.08], [5.94, 9.86, 8.51], [8.42, 9.04, 9.33], [9.15, 6.19, 0.43], [9.96, 9.84, 3.66], [7.9, 9.44, 6.08], [4.46, 3.05, 2.11], [1.21, 1.26, 6.55], [3.85, 1.03, 7.54], [6.77, 5.3, 1.61], [2.03, 3.87, 1.28], [7.1, 5.19, 9.15], [9.32, 7.14, 3.34], [9.63, 1.24, 8.08], [2.41, 4.25, 3.9], [0.13, 5.06, 2.65], [8.57, 2.99, 0.02], [1.9, 0.02, 1.81], [6.97, 7.68, 7.58], [10.18, 8.5, 1.38], [7.11, 10.22, 3.57], [1.7, 1.69, 3.9], [9.96, 2.43, 2.65], [3.07, 6.6, 5.24], [5.81, 2.23, 10.2], [9.31, 0.75, 0.57], [5.74, 0.21, 5.84], [6.54, 2.41, 5.23], [6.28, 10.15, 1.03], [1.18, 6.59, 0.03], [6.23, 7.46, 10.22], [1.61, 7.36, 2.73], [3.59, 8.33, 9.59], [10.2, 8.89, 6.87], [1.23, 1.89, 10.0], [6.58, 5.13, 6.41], [8.45, 3.29, 7.2], [4.31, 5.87, 0.93], [0.59, 3.49, 5.57], [2.81, 4.08, 6.58], [7.07, 2.46, 2.29], [0.36, 6.1, 5.42], [3.88, 2.34, 4.99], [4.32, 8.64, 6.95], [4.59, 0.48, 2.71], [6.47, 7.64, 5.07], [3.72, 0.59, 9.94], [6.83, 7.85, 2.48], [2.39, 9.34, 4.08], [9.44, 6.75, 7.97], [4.45, 7.93, 2.85], [9.03, 1.53, 5.21]], "Zr": [[7.08, 3.2, 8.84], [8.12, 8.54, 4.0]]}}, "density": {"method": "The volume that VASP's r²SCAN+rVV10 gave after the learned potential's quench.", "known_error": "It was 4% from the measured density (root mean square) in 45 oxide glasses and dense films.", "g_per_cm3": 3.27}, "thermal_conductivity": {"method": "Calculated by the harmonic theory of Allen and Feldman, in r²SCAN+rVV10 without spin, by our plane-wave PAW DFT code. That relaxed the cell's atoms again at its volume, to 0.003 eV/Å, and found its force constants by perturbation theory, at 500 eV and Γ. They were interpolated to 4×4×4 wavevectors, with the long-ranged forces of the Born charges. A mode's diffusivity sums its couplings to the others by the heat flux, and we gave that sum's delta function a Gaussian's standard deviation of 1.6 meV, which is four spacings of the lower half of the modes. The modes have Bose–Einstein statistics, and the structure is frozen at every temperature. Anharmonicity, the long free paths of sound waves, any electrons' heat and a film's interfaces are left out.", "known_error": "It usually reads low, and it failed its check on films. For about 55 bulk oxide glasses at room temperature, it gave a median 0.8 of the measured value, and 0.65 to 1.1 for eight in ten. About a quarter of those were measured as diffusivities, which we multiplied by our own heat capacities. For 19 oxide and nitride films the median was 0.8 too, but that range was 0.5 to 1.6, and it predicted the changes between one laboratory's films no better than assuming none. In–Zn and In–Ga–Zn oxides read 0.45 to 0.75, and no oxide of Hf or Zr could be checked. Other temperatures are nearly unchecked, and the cold values can be much lower still, as Si₃N₄'s was at 100 K.", "cautions": ["Some of these results are doubtful; see the notes after them."], "at_300_k_w_per_m_k": 1.42, "along_x_y_and_z_at_300_k_w_per_m_k": [1.41, 1.48, 1.36], "by_temperature_w_per_m_k": {"100 K": 0.542, "150 K": 0.857, "200 K": 1.1, "250 K": 1.28, "300 K": 1.42, "400 K": 1.59, "500 K": 1.69, "600 K": 1.75}, "notes_on_the_results": {"cautions": ["In this cell, halving or doubling the Gaussian changes the value at 100 K by 13%."]}}, "dielectric_response": {"method": "Perturbation theory in r²SCAN+rVV10 by our DFT code, on a shifted 2×2×2 mesh, with the ions' part from the harmonic modes at Γ. One soft mode can dominate that part in a cell.", "known_error": "These weren't themselves checked against measurements. In 356 oxide cells both constants were a median 2% above those of a method in VASP, whose static constant erred by about 25% against measured oxides. That one was 1.6 to 1.8 times too high for five of nine films with much La or Zr, and only 0.4 to 0.6 of the four highest measured constants, those of Nb₂O₅, SrTa₂O₆, LaLuO₃ and a bismuth borate.", "electronic_dielectric_constant": 3.08, "static_dielectric_constant": 9.02, "mean_born_charges_e": {"Al": 2.74, "N": -2.21, "O": -1.93, "Zr": 4.41}}, "run_times": ["r²SCAN+rVV10 relaxation, perturbation theory with a field and Allen–Feldman sums in our DFT code (100 atoms): 414 s on 16 vCPUs (AMD EPYC)."]}